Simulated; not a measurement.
{"formula": "Sr2MoO4", "space_group": "Immm", "property": "relaxed structure and formation energy", "method": {"name": "r²SCAN+U (U = 2.7 eV on Mo)", "program": "our DFT code", "known_error": "On oxides and halides with a U in our tests, it missed measured formation enthalpies by 0.03 eV per atom and volumes by 1% on average. Its competing phases and elements may have used any of our builds. Put on one zero, their energies agreed within 0.13 meV per atom in nine of ten, but about one magnetic run in fifty ended in another state."}, "notes": ["The hull is built from a list of measured and predicted phases of these elements, in the same method. Most of those were relaxed by a learned potential and then loosely by DFT, which in a few left the potential's cell as it was.", "The energies of the metals with a U, and of O₂, F₂ and Cl₂, each have a shift that is fitted to measured formation enthalpies.", "The states at the Fermi level are averaged over about 0.1 eV.", "A label such as O1 counts that element's sites, in the structure's order.", "The formation energy is relative to fcc Sr (ferromagnetic in r²SCAN, unlike the real metal; the moments lower that metal by about 8 meV per Sr atom), Mo's fitted energy and O₂'s fitted energy.", "In r²SCAN+U, our DFT code puts Mo₂O₃, of which our lists have no measured sample, 0.2 eV per Mo below a mixture of Mo and MoO₂, with the metal at its fitted energy. VASP, whose U acts on other orbitals, puts it 0.1 eV above. So the energy of a reaction in which trivalent Mo changes its valence is unsure by a few tenths of an eV per Mo, which can bear on the energy above the hull. The U also works against Mo–Mo bonds, and removes the pairs of MoO₂'s measured structure.", "r²SCAN+U can choose the wrong magnetic order, or give one to a crystal that really has none.", "With a U, an order of the d orbitals can distort a crystal far more than it really does."], "caution": "Some of these results are doubtful; see the notes after them.", "values": {"formation_energy_eV_per_atom": -2.756, "energy_above_hull_meV_per_atom": 7, "band_gap_eV": 0.0, "states_at_fermi_level_per_eV_per_atom": 0.1, "unenhanced_sommerfeld_coefficient_mJ_per_K2_per_mol_of_atoms": 0.23, "density_g_per_cm3": 5.56, "volume_Å3_per_atom": 14.3, "magnetic_order": "antiferromagnetic", "kind_of_order_is_decided_in_this_method": false, "net_moment_μB_per_formula_unit": 0.0, "dimensions_of_bonding": 3, "is_polar": false, "nearest_neighbours_Å": {"Mo–O": 1.95, "Sr–O": 2.42}, "neighbours": {"Sr": "9 O (1 at 2.42 and 8 at 2.71 to 2.80 Å)", "Mo": "6 O (2 at 1.95, 2 at 2.01 and 2 at 2.09 Å) [MoO₆ octahedron]", "O1": "2 Mo at 1.95 Å (180° apart) and 4 Sr at 2.76 Å", "O2": "2 Mo at 2.01 Å (180° apart) and 4 Sr at 2.71 Å", "O3": "1 Mo at 2.09 Å and 5 Sr (1 at 2.42 and 4 at 2.80 Å)"}, "shortest_distances_of_other_pairs_Å": {"Sr–Mo": 3.38, "Sr–Sr": 3.79, "Mo–Mo": 3.89}, "lowest_mixture_of_other_formulas": [{"formula": "Sr4Mo3O10", "space_group": "Pbca", "share_of_atoms": 0.809, "formation_energy_eV_per_atom": -2.695, "structure_is_by_analogy": true}, {"formula": "SrO", "space_group": "Fm-3m", "share_of_atoms": 0.191, "formation_energy_eV_per_atom": -3.05, "structure_is_from": "the Materials Project"}], "energy_above_that_mixture_meV_per_atom": 7}, "measured": ["Measurements find no magnetic order, down to 2 K, by SQUID magnetometry, on a polycrystal (Ikeda et al., arXiv:cond-mat/0009470, 2000).", "The measured Sommerfeld coefficient is 12 mJ/K² per mole of formula units, below 10 K, by heat-pulse calorimetry, on a polycrystal (Ikeda et al., arXiv:cond-mat/0009470, 2000).", "Measured on Sr2MoO4 (I4/mmm): Sommerfeld coefficient 1.71 mJ/(K² mol of atoms) (below 10 K, by heat-pulse calorimetry, on a polycrystal)."], "structure": {"cell": {"a": 3.89, "b": 4.021, "c": 12.801}, "sites": [["Sr", "4i", 0, 0, 0.352], ["Mo", "2a", 0, 0, 0], ["O", "2b", 0, 0.5, 0.5], ["O", "2d", 0.5, 0, 0.5], ["O", "4i", 0, 0, 0.1632]], "relaxed_in": "r²SCAN+U (U = 2.7 eV on Mo)", "before_relaxation": {"source": "a calculated one from the Materials Project", "space_group": "I4/mmm", "cell": {"a": 3.894, "c": 12.967}, "sites": [["Sr", "4e", 0, 0, 0.3511], ["Mo", "2a", 0, 0, 0], ["O", "4c", 0, 0.5, 0], ["O", "4e", 0, 0, 0.1632]]}}, "notes_on_the_results": {"notes": ["A learned potential took the relaxation's first steps, and DFT finished it. Its relaxation looked for no distortion of lower symmetry, except any that an order of spins or orbitals brings. A separate calculation of its harmonic phonons, in the same method, gave an imaginary mode. That may mean that the crystal would distort at 0 K, but in a metal or a magnet it can also be only an error of that calculation. These values are for the structure as given.", "The crystal's relaxation began in space group I4/mmm with 7 atoms in the primitive cell, and didn't keep that symmetry.", "Through its 9 O, Sr shares faces with 5 Sr and 4 Mo, edges with 4 Sr, and corners with 8 Sr and 1 Mo. Through its 6 O, Mo shares faces with 8 Sr, and corners with 2 Sr and 4 Mo (Mo–O–Mo 180°).", "No other structure of this formula was found to lie lower.", "The magnetic order is undecided, since the states that were compared may fill their orbitals differently.", "Against the structure on which the magnetic orders were first compared, the lowest one's relaxation strains the crystal by up to 1.7%.", "Occupations of the d shells' natural orbitals, out of 1 for each spin, with U = 2.7 eV on Mo: Mo, majority 0.97, 0.70, 0.66, 0.36, 0.34 and minority 0.33, 0.31, 0.23, 0.21, 0.20.", "The electrons with a U may settle in several states, and this is the lowest that a search found in this cell. The orbitals with a U have less symmetry than the starting structure, and the atoms were free to follow.", "Its electrons could fill whole bands, but these overlap the next by at least 1.70 eV.", "The crystal comes out as a metal with its U, which suits insulators: a U favours moments, and an order of charges or orbitals that would open a gap can be missed."]}, "run_times": {"relaxation_and_ground_state": ["Our DFT code, r²SCAN+U single point, 19 runs: from 5 s (7 atoms, 100 k-points, spin-polarised) to 19 s (7 atoms, 972 k-points, spin-polarised) on 4 vCPUs, summing to 3.2 min.", "Our DFT code, r²SCAN+U single point, 3 runs (14 atoms, spin-polarised): from 7 s (144 k-points, light settings) to 24 s (480 k-points) on 16 vCPUs (AMD EPYC), summing to 41 s.", "Our DFT code, r²SCAN+U search for the lowest filling of the orbitals, 3 runs (spin-polarised, light settings): from 5 s (7 atoms, 32 k-points) to 53 s (7 atoms, 36 k-points) on 4 vCPUs (AMD EPYC), summing to 67 s.", "Our DFT code, r²SCAN+U relaxation, 5 runs (spin-polarised): from 9 s (7 atoms, 400 k-points, 6 steps) to 57 s (14 atoms, 480 k-points, 10 steps) on 16 vCPUs (AMD EPYC), summing to 2.0 min.", "Our DFT code, r²SCAN+U single point, 2 runs (14 atoms, spin-polarised, light settings): 9 s (30 k-points) and 24 s (144 k-points) on 4 vCPUs.", "Our DFT code, r²SCAN+U single point with band energies (14 atoms, 480 k-points, bands at 301 k-points, spin-polarised): 30 s on 16 vCPUs (AMD EPYC).", "Together these used 71 vCPU-minutes."]}}